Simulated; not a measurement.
{"material": "amorphous Hf₅₆Ba₄₄ oxide", "family": "amorphous high-κ oxides", "design": {"base": "Hf", "second": "Ba", "second_percent": 44, "third": null, "third_percent": 0, "fourth": null, "fourth_percent": 0, "nitrogen": 0}, "nominal_atomic_percent": {"Ba": 17.19, "Hf": 21.88, "O": 60.94}, "method": "One cell of this glass, which learned potentials quenched from the melt and DFT then relaxed. One cell's values scatter about the glass's. Springs kept the hot anions from pairing. So fast a quench leaves more disorder than a real glass has, and the composition may really crystallise or unmix. VASP then calculated the cells in r²SCAN+rVV10 at one k-point, without spin. A cell counts as relaxed if no force is over 0.15 eV/Å. A learned potential proposes how the ions follow a strain or a field, and directions in which it slides are pinned. That can leave one cell's modulus a fifth too high. The moduli are Voigt's averages, an upper bound. Neighbours are counted within 1.32 times the cation's usual distance to its three nearest anions, and their means are over the cations. The mean bond length averages each kind of bond's median. The formation energy is from the elements' crystals and molecules, whose runs had their own cutoff and k-meshes, with no correction. The electrons' responses are plain r²SCAN's. The spectrum is of independent electrons on a finer mesh, with the empty bands raised by HSE06's shift. Tauc's line is fitted where α is 30,000 to 200,000 per cm, and no gap is given where it ends well below the cells' lowest transitions. The index is at 633 nm, from ε∞ in a finite field, with that spectrum's dispersion.", "check_against_measurements": {"summary": "Against measurements on dense films and bulk glasses of oxides and oxynitrides, this method's mean error, and its root-mean-square error in a change, were: density 1% low and 5% (45 cases); Young's modulus 18% low and 21% (29 cases); index 1% high and 3% (34 cases); dielectric constant κ 3% low and 37% (76 cases); Tauc gap 13% low and 23% (31 cases, and 1 with no value). Over amorphous materials of all sorts, they were 1% high and 2% for 50 bond lengths, and 1% high and 13% for 53 coordination numbers. No formation energy or thermal conductivity was compared.", "properties": {"density": {"bar": "met", "least_change_taken_as_resolved": "12%"}, "Young's modulus": {"bar": "missed, with an error in a change of 21% (23% among films), against a bar of 11% and 64% for predicting no change", "least_change_taken_as_resolved": "26%"}, "refractive index": {"bar": "missed, with an error in a change of 4.1% among films, against a bar of 3.5% and 19% for predicting no change", "least_change_taken_as_resolved": "7%"}, "dielectric constant κ": {"bar": "missed, with an error in a change of 37% (45% among films), against a bar of 15% and 90% for predicting no change", "least_change_taken_as_resolved": "57%"}, "Tauc gap": {"bar": "missed, with an error in a change of 23%, against a bar of 9% and 39% for predicting no change", "least_change_taken_as_resolved": "26%"}, "mean bond length": {"bar": "missed, with an error in a change of 2.7% among films, against a bar of 2% and 22% for predicting no change", "least_change_taken_as_resolved": "4%"}, "mean coordination number": {"bar": "missed, with an error in a change of 13% (15% among films), against a bar of 10% and 69% for predicting no change", "least_change_taken_as_resolved": "17%"}}}, "atoms_in_the_cell": {"Ba": 17, "Hf": 22, "O": 61}, "density_g_per_cm3": 7.158, "youngs_modulus_gpa": 68.222, "mean_coordination": 6.205, "mean_bond_length_angstrom": 2.413, "formation_energy_ev_per_atom": -3.504, "static_dielectric_constant": 14.277, "refractive_index": 1.925, "tauc_gap_ev": 5.243, "bulk_modulus_gpa": 63.03, "shear_modulus_gpa": 25.849, "electronic_dielectric_constant": 3.603, "hse06_gap_between_levels_at_gamma_ev": 4.815, "failures": [], "structure_from_the_learned_potential": {"cubic_cell_side_angstrom": 11.907, "positions_angstrom": {"Ba": [[7.071, 10.596, 0.491], [11.541, 6.618, 5.641], [9.979, 6.977, 9.864], [4.607, 7.216, 0.507], [2.757, 9.396, 2.568], [9.719, 4.11, 3.555], [9.654, 0.135, 9.318], [0.104, 0.964, 1.14], [4.859, 4.579, 4.339], [3.663, 11.521, 6.504], [6.501, 8.283, 8.245], [2.455, 6.137, 9.666], [0.42, 1.426, 5.42], [3.5, 7.558, 6.067], [3.361, 3.305, 0.042], [3.789, 1.136, 3.32], [10.595, 9.035, 1.994]], "Hf": [[3.749, 9.57, 9.626], [11.405, 3.407, 10.431], [7.298, 1.842, 6.14], [6.364, 7.725, 3.702], [0.411, 10.234, 4.938], [9.3, 0.116, 2.982], [11.83, 5.905, 0.698], [1.541, 4.391, 2.98], [1.674, 1.248, 9.198], [0.529, 9.762, 8.076], [2.029, 4.333, 6.614], [4.262, 2.844, 7.764], [1.037, 9.64, 11.265], [7.666, 5.62, 6.438], [9.429, 9.162, 7.144], [3.685, 11.646, 0.097], [6.967, 10.897, 4.846], [5.747, 1.066, 9.853], [6.442, 4.786, 10.172], [10.34, 3.446, 7.48], [8.876, 2.998, 0.409], [8.065, 6.402, 1.273]], "O": [[5.278, 3.157, 9.476], [8.721, 7.389, 6.585], [7.082, 5.533, 8.321], [10.964, 10.447, 6.532], [3.656, 1.08, 8.77], [5.648, 9.413, 4.594], [2.096, 11.521, 10.502], [11.033, 11.485, 3.776], [3.346, 3.544, 2.644], [8.346, 0.773, 4.735], [4.666, 7.928, 9.966], [9.88, 6.896, 0.74], [0.079, 3.773, 6.302], [6.993, 3.719, 5.642], [10.143, 1.954, 11.109], [11.172, 8.184, 7.792], [2.168, 5.174, 4.73], [11.611, 2.207, 8.638], [1.132, 2.317, 10.886], [11.556, 10.211, 9.906], [1.179, 11.773, 7.803], [10.098, 4.419, 9.129], [11.695, 5.612, 2.766], [4.614, 7.034, 3.24], [1.636, 6.124, 7.286], [1.866, 8.815, 9.321], [4.993, 11.016, 10.285], [4.717, 5.256, 10.978], [1.993, 11.302, 4.353], [4.95, 1.29, 11.656], [8.783, 9.245, 8.944], [3.09, 9.469, 11.756], [0.44, 7.791, 0.011], [9.52, 11.227, 1.194], [4.323, 9.486, 7.727], [4.093, 4.706, 6.971], [6.192, 6.671, 5.547], [5.814, 0.599, 5.101], [9.156, 1.936, 2.113], [7.438, 3.309, 11.01], [0.337, 8.626, 3.927], [0.279, 5.282, 10.657], [2.325, 3.289, 8.474], [7.364, 6.281, 11.261], [5.977, 1.507, 7.617], [6.789, 8.013, 1.649], [7.981, 10.468, 3.212], [7.448, 0.363, 10.343], [0.712, 10.362, 1.138], [7.85, 10.281, 6.468], [0.463, 2.777, 3.245], [1.793, 5.262, 1.119], [4.65, 10.93, 1.676], [8.047, 4.458, 1.588], [3.083, 2.385, 6.014], [8.025, 6.52, 3.403], [9.496, 4.78, 6.168], [9.003, 1.997, 7.215], [2.601, 0.934, 1.175], [1.6, 9.355, 6.366], [10.581, 4.154, 0.398]]}}, "structure_relaxed_by_dft": {"cubic_cell_side_angstrom": 11.885, "positions_angstrom": {"Ba": [[7.055, 10.537, 0.456], [11.541, 6.592, 5.631], [9.928, 6.958, 9.849], [4.606, 7.201, 0.503], [2.769, 9.346, 2.574], [9.72, 4.069, 3.553], [9.635, 0.143, 9.282], [0.09, 0.958, 1.145], [4.868, 4.598, 4.321], [3.639, 11.492, 6.473], [6.475, 8.289, 8.179], [2.441, 6.131, 9.661], [0.391, 1.403, 5.437], [3.489, 7.526, 6.052], [3.351, 3.304, 0.03], [3.753, 1.156, 3.331], [10.583, 8.998, 1.982]], "Hf": [[3.744, 9.566, 9.621], [11.376, 3.392, 10.407], [7.281, 1.841, 6.116], [6.362, 7.752, 3.705], [0.403, 10.206, 4.923], [9.26, 0.077, 2.967], [11.804, 5.885, 0.69], [1.554, 4.406, 2.97], [1.681, 1.25, 9.183], [0.531, 9.75, 8.061], [2.037, 4.309, 6.595], [4.264, 2.844, 7.757], [1.038, 9.619, 11.242], [7.656, 5.624, 6.408], [9.419, 9.149, 7.133], [3.687, 11.631, 0.111], [6.937, 10.885, 4.845], [5.743, 1.074, 9.844], [6.436, 4.784, 10.139], [10.32, 3.444, 7.463], [8.859, 2.971, 0.406], [8.042, 6.375, 1.289]], "O": [[5.252, 3.169, 9.471], [8.713, 7.39, 6.547], [7.083, 5.541, 8.3], [10.947, 10.447, 6.529], [3.663, 1.079, 8.753], [5.594, 9.419, 4.625], [2.111, 11.491, 10.48], [10.998, 11.437, 3.76], [3.36, 3.567, 2.63], [8.309, 0.767, 4.694], [4.694, 7.937, 9.95], [9.856, 6.856, 0.744], [0.082, 3.77, 6.286], [6.997, 3.726, 5.624], [10.124, 1.931, 11.087], [11.147, 8.172, 7.781], [2.174, 5.194, 4.719], [11.6, 2.209, 8.608], [1.124, 2.297, 10.869], [11.54, 10.219, 9.883], [1.189, 11.758, 7.778], [10.059, 4.404, 9.121], [11.681, 5.603, 2.766], [4.613, 7.046, 3.239], [1.636, 6.103, 7.288], [1.862, 8.803, 9.309], [4.99, 11.018, 10.28], [4.713, 5.259, 10.954], [1.972, 11.282, 4.337], [4.951, 1.305, 11.658], [8.761, 9.225, 8.933], [3.085, 9.445, 11.739], [0.418, 7.777, 0.002], [9.489, 11.17, 1.174], [4.294, 9.487, 7.72], [4.098, 4.706, 6.956], [6.175, 6.695, 5.549], [5.789, 0.622, 5.112], [9.148, 1.899, 2.1], [7.431, 3.293, 10.967], [0.334, 8.592, 3.916], [0.266, 5.269, 10.632], [2.327, 3.286, 8.466], [7.353, 6.257, 11.254], [5.995, 1.527, 7.63], [6.788, 8.002, 1.656], [7.956, 10.386, 3.225], [7.442, 0.342, 10.328], [0.716, 10.339, 1.14], [7.832, 10.279, 6.466], [0.49, 2.775, 3.251], [1.804, 5.268, 1.103], [4.641, 10.904, 1.694], [8.032, 4.426, 1.599], [3.048, 2.396, 5.998], [7.99, 6.489, 3.424], [9.491, 4.786, 6.157], [9.005, 1.985, 7.162], [2.59, 0.945, 1.173], [1.6, 9.333, 6.349], [10.571, 4.125, 0.409]]}}, "run_times": ["melt and quench on the learned potential PET-MAD-S 1.6 (with VASP's single points, to correct its pressure), 6 runs (100 to 102 atoms): 8,774 to 12,911 s each on 4 vCPUs (AMD EPYC, Intel Xeon).", "r²SCAN+rVV10 relaxation in VASP, 6 runs (100 to 102 atoms): 360 to 2,028 s each on 16 vCPUs (AMD EPYC, Intel Xeon).", "r²SCAN response to a field in VASP, 4 runs (100 to 102 atoms): 1,138 to 2,937 s each on 16 vCPUs (AMD EPYC, Intel Xeon).", "r²SCAN+rVV10 force constants in VASP, 4 runs (100 to 102 atoms): 730 to 1,055 s each on 16 vCPUs (AMD EPYC, Intel Xeon).", "r²SCAN+rVV10 elastic constants in VASP, 6 runs (100 to 102 atoms): 1,299 to 3,896 s each on 16 vCPUs (AMD EPYC, Intel Xeon).", "HSE06 levels in VASP, 4 runs (100 to 102 atoms): 259 to 364 s each on 16 vCPUs (AMD EPYC, Intel Xeon).", "r²SCAN optical spectrum in VASP, 4 runs (100 to 102 atoms): 674 to 1,482 s each on 16 vCPUs (AMD EPYC, Intel Xeon)."]}